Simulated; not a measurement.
{"formula": "Rb4PtP2", "space_group": "R-3m", "property": "electric field gradients and quadrupole couplings", "method": {"name": "r²SCAN+rVV10", "program": "dft", "known_error": "In our tests on 74 crystals, none a known magnet or with a U, 83 quadrupole couplings lay typically 10% from the measured ones, but small ones can be far off, and in four salts with nearly degenerate d orbitals Fe's Mössbauer splittings were mostly 1.6 to 3 times too large."}, "notes": ["The gradients are for atoms at rest. Vzz is the tensor's principal value of largest size. A coupling is the size of eQVzz/h, for the isotope's tabulated quadrupole moment Q (Stone, IAEA, INDC(NDS)-0833, 2021). A site's number counts its element's sites in the structure's order.", "Spin–orbit coupling is left out, which can move the gradients at and beside Pt. In our tests it moved some heavy elements' by next to nothing, and Bi's in Bi₂Se₃ by over half.", "The gradients are those of the magnetic state, whose order, uneven filling of the orbitals or slight distortion can give a site a gradient or an asymmetry that the structure's symmetry forbids. Where it makes a site's atoms differ, the largest is given. An NQR line leaves out the hyperfine field of that order, which would split it.", "The remaining notes are on the crystal's structure and ground state.", "Without a U, the gap in r²SCAN+rVV10 of a compound with moments on an open d shell can be several times too narrow.", "The magnetic orders were compared without spin–orbit coupling, which is strong on Pt, and can change which is lowest.", "r²SCAN+rVV10 can choose the wrong magnetic order, or give one to a crystal that really has none."], "caution": "The crystal's structure or ground state is in some doubt; see the notes after the results.", "values": {"sites": {"Rb1": {"Vzz_1e21_V_per_m2": -0.36, "asymmetry": 0.67, "Vzz_axis": "at right angles to c", "isotope": "87Rb", "quadrupole_coupling_size_MHz": 1.16, "highest_NQR_line_MHz": 0.624}, "Rb2": {"Vzz_1e21_V_per_m2": 7.36, "asymmetry": 0.04, "Vzz_axis": "along c", "isotope": "87Rb", "quadrupole_coupling_size_MHz": 23.8, "highest_NQR_line_MHz": 11.9}, "Pt": {"Vzz_1e21_V_per_m2": null}, "P": {"Vzz_1e21_V_per_m2": -6.83, "asymmetry": 0.04}}}, "structure": {"cell": {"a": 5.769, "c": 26.845}, "sites": [["Rb", "6c", 0, 0, 0.2111], ["Rb", "6c", 0, 0, 0.3724], ["Pt", "3a", 0, 0, 0], ["P", "6c", 0, 0, 0.0835]], "relaxed_in": "r²SCAN+rVV10", "starting_structure": "a calculated one from the Alexandria database"}, "ground_state": {"method": "r²SCAN+rVV10", "program": "dft", "energy_above_hull_meV_per_atom": 29, "magnetic_order": "antiferromagnetic"}, "notes_on_the_results": {"notes": ["In 10²¹ V/m², Vzz comes out as −52.0 (asymmetry 0.01) at Pt. That isn't given as a value, since it's what is left of large parts that cancel, on which our codes have disagreed.", "The remaining notes are on the crystal's structure and ground state.", "A non-collinear magnetic order, of which none was calculated, is likely to be lower.", "In its magnetic order, a distortion strains the crystal by up to 0.2%, which is averaged out in the structure that is given."]}, "run_times": {"this_property": ["r²SCAN+rVV10 single point with electric field gradients (14 atoms, 80 k-points, spin-polarised): 21 s on 16 vCPUs (AMD EPYC)."]}}